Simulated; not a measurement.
{"formula": "Li2MnSiO4", "space_group": "Pc", "property": "orbital make-up of the electronic states", "method": {"name": "r²SCAN+U (U = 1.7 eV on Mn), with Löwdin's projections of the states", "program": "our DFT code", "known_error": "In our tests on eleven compounds of Cr to Ni, VASP's U, which acts on other orbitals than our DFT code's, gave the d states 1 to 9 points more of the valence edge, in one made the lowest empty state another band's, and moved the d states' centre up by up to 0.4 eV and the anion's p down by up to 0.6 in the five where those were compared, while another choice of orbitals often changes a share by 10 to 60% of itself."}, "notes": ["Our DFT code projects the states on free atoms' orbitals, made orthogonal by Löwdin's method, and our own script averages over energy, so counts and shares are approximate.", "A shell's centre is the mean energy of the middle 80% of its filled states, over all its element's atoms, and its marks are the means around their 10% and 90% points. Its count includes its share of the bonds, so a formally empty shell has one too.", "What a shell has below the lowest energy that is counted, as in the 2s bands of N, O and F, is left out, so its count can be short.", "Energies are from the valence-band top, and states are counted down to −12 eV. A shell may have gaps between its marks, so its centre is a mean and needn't be a level. Weight in a distant band can pull a mark far out, and the centre too.", "The U lowers the filled states of the shell that it acts on and raises the empty ones, so these figures depend on its size.", "The shares of the highest filled and the lowest empty state are means over any states that are degenerate with them. Those within 0.3 eV can differ, since a flatter band nearby can outweigh that state.", "The remaining notes are on the crystal's structure and ground state.", "In our tests on oxides of divalent Mn or Ni, the gap in r²SCAN with a U was mostly too narrow, by up to 1.8 eV.", "r²SCAN+U can choose the wrong magnetic order, or give one to a crystal that really has none."], "caution": "Some of these results are doubtful; see the notes after them.", "structure": {"cell": {"a": 4.995, "b": 5.44, "c": 8.005, "beta": 128.49}, "sites": [["Li", "2a", 0, 0.1521, 0], ["Li", "2a", 0.2518, 0.317, 0.7523], ["Mn", "2a", 0.7469, 0.3353, 0.2455], ["Si", "2a", 0.4947, 0.1694, 0.5008], ["O", "2a", 0.1732, 0.1722, 0.5067], ["O", "2a", 0.3752, 0.3209, 0.286], ["O", "2a", 0.5986, 0.1134, 0.9939], ["O", "2a", 0.8241, 0.3042, 0.717]], "relaxed_in": "r²SCAN+U (U = 1.7 eV on Mn)", "starting_structure": "a calculated one from the Materials Cloud three-dimensional crystals database, as copied in the data set Massive Atomic Diversity"}, "values": {"filled_shells": {"Mn 3d": {"electrons_per_atom": 5.2, "centre_eV": -1.85, "lower_mark_eV": -4.5, "upper_mark_eV": -0.2}, "Si 3p": {"electrons_per_atom": 0.9, "centre_eV": -4.81, "lower_mark_eV": -5.3, "upper_mark_eV": -2.8}, "O 2p": {"electrons_per_atom": 5.3, "centre_eV": -3.26, "lower_mark_eV": -5.6, "upper_mark_eV": -1.2}}, "shares_within_0.3_eV_of_the_valence_band_top_percent": {"Mn 3d": 51, "O 2p": 45, "Si 3p": 1, "the rest": 3}, "shares_within_0.3_eV_of_the_conduction_band_bottom_percent": {"O 2p": 5, "Mn 3d": 2, "the rest": 93}, "shares_of_the_highest_filled_state_percent": {"O 2p": 49, "Mn 3d": 48, "the rest": 3}, "shares_of_the_lowest_empty_state_percent": {"O 2p": 3, "Mn 3d": 1, "the rest": 96}}, "ground_state": {"method": "r²SCAN+U", "program": "our DFT code", "energy_above_hull_meV_per_atom": 7, "magnetic_order": "antiferromagnetic"}, "notes_on_the_results": {"notes": ["The rest of the states lies in shells that aren't named, such as most elements' outer s, or in no orbital, as between the atoms. At the conduction-band bottom it is so large that the named shells are a poor description. Most metals' empty p shells aren't projected on, so their neighbours' counts and shares take in part of that weight.", "The remaining notes are on the crystal's structure and ground state.", "The crystal lies 7 meV per atom above another structure of this formula, a measured one (COD 2236685) in space group Pmn2_1."]}, "run_times": {"this_property": ["Our DFT code, r²SCAN+U single point with density of states (32 atoms, 4×4×4 k-mesh, 9×9×9 k-mesh for the density of states, spin-polarised): 2.3 min on 16 vCPUs (AMD EPYC)."]}}